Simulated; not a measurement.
{"formula": "VAsTe", "space_group": "Immm", "property": "Bader charges", "method": {"name": "r²SCAN, with Bader's analysis of the density", "program": "our DFT code", "known_error": "In our tests on over 100 crystals, our DFT code's and VASP's mean charges of an element differed by 0.01 e in the median, and by about 0.3 e at most, in perchlorates, where our DFT code's match a calculation with all the electrons."}, "notes": ["A Bader charge is not an oxidation state: in a salt it's usually smaller, and in an alloy it also counts how the atoms share the space.", "Our own script averages the atoms' charges, and gives any maximum of the density on a bond between two like atoms of a non-metal or metalloid to those atoms.", "Electrons between the atoms, as in an electride, count as an atom's unless the density has a maximum there.", "The values leave out spin–orbit coupling.", "The remaining notes are on the crystal's structure and ground state.", "r²SCAN can give a metal moments that are too large, or that the real one lacks, and can choose the wrong order."], "caution": "The crystal's structure or ground state is in some doubt; see the notes after the results.", "structure": {"cell": {"a": 3.514, "b": 5.503, "c": 12.402}, "sites": [["V", "4i", 0, 0, 0.3758], ["As", "4g", 0, 0.2752, 0], ["Te", "4j", 0.5, 0, 0.2046]], "relaxed_in": "r²SCAN", "starting_structure": "a calculated one from the Alexandria database"}, "values": {"mean_charges_e": {"V": 1.14, "As": -0.61, "Te": -0.54}, "mean_basin_volumes_Å3": {"V": 10.9, "As": 21.6, "Te": 27.5}}, "ground_state": {"method": "r²SCAN", "program": "our DFT code", "energy_above_hull_meV_per_atom": 144, "magnetic_order": "antiferromagnetic"}, "notes_on_the_results": {"notes": ["The remaining notes are on the crystal's structure and ground state.", "In its magnetic order, a distortion strains the crystal by up to 0.4% and shifts atoms by up to 0.04 Å, which is averaged out in the structure that is given."]}, "run_times": {"this_property": ["Our DFT code, r²SCAN single point with Bader charges (12 atoms, 480 k-points, spin-polarised): 1.7 min on 16 vCPUs (Intel Xeon)."]}}